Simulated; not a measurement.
{"formula": "AgMn(PO4)2", "space_group": "P-1", "property": "band gap and magnetic moments under pressure", "method": {"name": "r²SCAN+U (U = 1.7 eV on Mn), from cells of slightly less and more volume with the shape and atoms relaxed, at 0 K", "program": "dft", "known_error": "In our tests of r²SCAN on nine mostly stiff crystals without moments, the gap's dE/d ln V was on average 1.0 eV from the measured one and its dE/dP 7 meV per GPa, though a soft crystal's error per GPa can be many times that, and those tests say nothing of a magnet's slopes."}, "notes": ["The remaining notes are on the crystal's structure and ground state.", "r²SCAN+U can choose the wrong magnetic order, or give one to a crystal that really has none."], "caution": "Some of these results are doubtful; see the notes after them.", "structure": {"cell": {"a": 4.697, "b": 4.725, "c": 7.883, "alpha": 83.02, "beta": 83.57, "gamma": 60.62}, "sites": [["Ag", "1a", 0, 0, 0], ["Mn", "1h", 0.5, 0.5, 0.5], ["P", "2i", 0.1895, 0.1958, 0.2987], ["O", "2i", 0.1413, 0.5251, 0.6412], ["O", "2i", 0.2166, 0.8607, 0.3577], ["O", "2i", 0.2184, 0.2202, 0.1018], ["O", "2i", 0.4762, 0.2229, 0.3563]], "relaxed_in": "r²SCAN+U (U = 1.7 eV on Mn)", "starting_structure": "a calculated one from the Alexandria database"}, "values": {"gap_slope_with_pressure_meV_per_GPa": -19.3, "gap_slope_with_log_volume_eV": 0.43, "least_direct_gap_slope_with_log_volume_eV": 0.5, "log_moment_slope_with_log_volume": 0.0, "hydrostatic_bulk_modulus_GPa": 22.5}, "ground_state": {"method": "r²SCAN+U", "program": "dft", "energy_above_hull_meV_per_atom": 72, "band_gap_eV": 0.07, "magnetic_order": "ferrimagnetic"}, "notes_on_the_results": {"notes": ["With 1% less and more volume (steps of 0.01 in ln V), and the shape and atoms relaxed, in the same magnetic order, the pressure changes by +0.23 and −0.22 GPa, which is a bulk modulus of 22.5 GPa. Each 1% of volume changes a by 0.21%, b by 0.20% and c by 0.56%, and the angles too.", "The r²SCAN+U gap changes by −4 meV when squeezed and by +4 meV when stretched, so dE/d ln V is 0.43 eV and dE/dP is −19.3 meV per GPa.", "The least direct gap changes by −5 meV when squeezed and by +5 meV when stretched, so its dE/d ln V is 0.50 eV and its dE/dP is −22.1 meV per GPa.", "The integral of the spin density's size, which is 0.35 μB per atom, changes by 0.00% when squeezed and by +0.01% when stretched, so d ln m/d ln V is 0.00. The net moment doesn't change.", "A slope of under 1 eV in the volume is within the method's error, so even its sign is unsure.", "The remaining notes are on the crystal's structure and ground state.", "The crystal's relaxation moved far from the starting structure.", "The crystal's relaxation began in space group R-3 with 12 atoms in the primitive cell, and didn't keep that symmetry.", "The crystal has moments on Ag, which has no U, and in our tests on such compounds so narrow a gap in r²SCAN+U was typically a seventh of HSE06's."]}, "run_times": {"this_property": ["r²SCAN+U relaxation in a fixed cell, 9 runs (12 atoms, 660 k-points, spin-polarised): from 64 s (1 step) to 3.2 min (5 steps) on 16 vCPUs, summing to 17 min.", "r²SCAN+U single point with band energies, 3 runs (12 atoms, 660 k-points, spin-polarised): from 72 s to 1.9 min (both of those: bands at 725 k-points) on 16 vCPUs (Intel Xeon), summing to 4.3 min.", "Together these used 5.8 vCPU-hours."]}}